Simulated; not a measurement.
{"material": "amorphous SiO₂/largely crystalline HfO₂ with an oxide layer of 50% Li and 50% U", "family": "dipole layers between amorphous silica and largely crystalline hafnia", "design": {"dopant": "Li", "codopant": "U", "share": 50}, "added_cations_1e14_per_cm2": {"Li": 3.63, "U": 3.63}, "method": "Learned potentials made this structure. NEP89 quenched the two films, and PET-MAD relaxed them, and then, with every mass set to 25 u, melted the middle of the stack at 5000 K, held it at 3200 K for 4.5 ps, cooled it to 1400 K in 9 ps and then to 100 K, and relaxed it. r²SCAN at 500 eV (PAW, Γ point, dipole correction) then relaxed it for up to 12 steps, towards 0.12 eV/Å. Atoms tagged 0 stayed where the potentials put them, and those tagged 2 moved as one body. The undoped stacks' and crystalline oxides' values were calculated beforehand in the DFT code, with the same PAW files. A threshold shift is the vacuum step of a blank, which is the same stack with a layer of HfO₂, less this stack's.", "check_against_measurements": "This method missed its check: for six elements, differences between mean shifts were 0.32 V off, where 0.25 was allowed and predicting no change gives 0.44. That supports a large change's direction, and not its size. The other quantities are unchecked. No measured shift was compared for Li. No measured shift was compared for U.", "limits": "There is no silicon channel, gate metal or fixed charge, and the layer was put at the interface by hand. The potentials have no explicit long-range electrostatics. PET-MAD's energies favour large dipoles more than r²SCAN's do, so it probably exaggerates differences between layers. The slab's free faces can set its gap. The melt's height is fixed by an assumed volume for each oxide, which the added thickness mostly repeats.", "note": "This is one small glass. Its step scatters from glass to glass by 0.6 to 1.2 V, depending on the layer, so only the mean of many is a prediction. A state's shares are as the DFT code divides it among the atoms, and another division would give other shares.", "zero_of_the_shifts": "The blank only adds HfO₂ to HfO₂, which should shift nothing, yet its vacuum step lies 0.26 ± 0.05 V from that of the stack with no layer, for an unknown cause. So the zero of these shifts is unsure by about that much, and those from the blank were mostly more negative than the measured ones.", "threshold_shift_of_all_cells_V": {"mean": -0.603, "standard_error": 0.077, "cells": 122, "mean_from_the_stack_with_no_layer": -0.338}, "r2SCAN": {"vacuum_step_hafnia_less_silica_eV": -1.277, "slab_gap_eV": 0.317, "highest_filled_state_shares": {"Si": 0.05, "O": 0.93, "Hf": 0.0, "U": 0.0, "Li": 0.02}, "lowest_empty_state_shares": {"Si": 0.0, "O": 0.12, "Hf": 0.0, "U": 0.87, "Li": 0.0}, "threshold_shift_V": -0.589, "largest_force_left_eV_per_angstrom": 0.401, "dopants": {"Li": {"effective_coordination_number": 3.26, "oxygen_bond_angstrom": 1.946, "share_of_its_oxygens_on_Si": 0.54, "share_of_its_oxygens_on_Hf": 0.31}, "U": {"effective_coordination_number": 4.35, "oxygen_bond_angstrom": 1.991, "share_of_its_oxygens_on_Si": 0.35, "share_of_its_oxygens_on_Hf": 0.5}}, "Si_O_Si_bridges": 42, "oxygens_on_one_Si": 12, "O_O_bonds": 0}, "structure_from_the_learned_potentials": {"cell_angstrom": [10.5, 10.5, 29.0], "elements": "Si O O O O Si O Si O O O O O O O O Si O O O O Si Si O Si Si Si Si O O O O O O O O O Si O O O Si Si O O O Si O Si Si Si Si O O Si O O O O O O O Si Si O O Si Si O Si O O O O O O O Hf O O O O O O Hf Hf Hf Hf Hf Hf Hf O O Hf Hf Hf Hf Hf Hf Hf Hf Hf Hf O O O O O Hf O O O Hf O O Hf O O O O O O O O O O O O O Hf O O Hf O O O O O Hf O O O O O O O O O O U O O O U Li O U O Li Li U O O O O Li", "tags": "0000011001100101111111111000100010000001101111100111010010010100111111102211121211121211122221211111122122122111212211122212221222112222111221121111111111111111111111", "positions_angstrom": [[9.438, 1.567, 7.426], [3.667, 6.087, 7.585], [10.252, 8.343, 5.806], [7.912, 2.169, 7.579], [0.241, 3.894, 8.707], [9.537, 8.437, 12.65], [3.533, 9.124, 11.952], [0.986, 3.529, 7.334], [6.335, 0.138, 7.34], [6.916, 5.385, 11.514], [4.45, 1.152, 11.347], [3.45, 8.221, 9.109], [4.907, 9.695, 5.449], [1.636, 2.382, 10.303], [9.073, 8.654, 8.305], [0.496, 3.05, 12.51], [8.921, 6.439, 14.826], [6.89, 0.167, 11.14], [0.688, 4.99, 10.85], [2.263, 0.697, 12.785], [5.304, 2.85, 16.41], [6.228, 6.661, 10.82], [4.014, 7.767, 12.695], [9.624, 6.958, 13.409], [9.97, 4.844, 9.742], [6.342, 1.71, 7.696], [2.511, 9.424, 8.519], [1.383, 8.343, 6.009], [2.943, 6.534, 12.543], [2.467, 2.821, 7.456], [5.47, 8.047, 7.389], [5.261, 2.635, 6.88], [5.12, 5.901, 16.801], [9.355, 0.16, 6.645], [1.267, 4.969, 6.66], [10.402, 2.577, 6.57], [9.43, 6.233, 9.046], [3.481, 10.419, 5.86], [10.253, 1.352, 8.82], [1.791, 10.324, 9.622], [5.211, 6.362, 9.588], [2.72, 5.62, 6.339], [3.77, 0.179, 12.431], [8.777, 3.998, 10.433], [5.866, 1.835, 9.226], [4.15, 4.716, 14.183], [1.476, 3.617, 11.318], [7.583, 8.795, 6.06], [6.082, 9.27, 6.525], [6.01, 1.412, 10.798], [2.934, 4.997, 13.198], [8.866, 7.69, 9.609], [2.229, 6.995, 5.575], [0.025, 0.598, 11.369], [9.071, 9.065, 6.716], [2.196, 9.582, 5.29], [7.015, 0.682, 14.831], [1.453, 8.596, 7.615], [3.56, 4.339, 5.672], [7.326, 7.582, 10.06], [3.37, 10.364, 7.501], [9.566, 8.159, 11.029], [4.518, 7.212, 8.398], [3.714, 2.834, 6.359], [5.454, 7.408, 12.038], [8.484, 3.743, 13.072], [0.716, 0.245, 12.802], [7.671, 3.949, 11.654], [2.914, 4.009, 11.902], [0.78, 1.033, 10.005], [6.575, 2.8, 11.499], [3.457, 1.497, 5.429], [0.441, 9.97, 21.683], [3.946, 2.196, 21.892], [3.454, 1.232, 18.908], [5.116, 0.147, 17.373], [2.624, 10.274, 15.755], [7.444, 0.724, 23.272], [0.301, 6.167, 17.984], [7.44, 9.97, 21.685], [7.824, 5.951, 17.815], [5.67, 3.6, 20.048], [3.853, 3.854, 18.169], [5.692, 7.131, 23.703], [9.237, 2.249, 18.321], [3.944, 0.722, 23.271], [0.351, 10.049, 19.558], [2.112, 2.584, 18.215], [4.162, 5.091, 19.713], [2.192, 8.561, 22.168], [9.193, 3.314, 22.188], [9.191, 4.688, 23.657], [2.194, 1.874, 23.707], [6.7, 6.929, 16.489], [5.693, 8.561, 22.168], [2.049, 7.361, 18.02], [3.735, 4.605, 16.126], [7.48, 9.995, 19.414], [7.413, 4.916, 19.564], [4.059, 9.858, 19.334], [9.215, 7.401, 18.321], [7.442, 5.98, 23.282], [3.942, 5.981, 23.282], [1.508, 4.897, 13.965], [9.192, 7.13, 23.703], [5.691, 9.935, 23.635], [6.039, 1.043, 19.645], [2.19, 4.688, 23.656], [5.694, 3.312, 22.188], [7.6, 8.654, 17.882], [8.412, 9.258, 13.456], [5.783, 6.121, 19.646], [0.442, 5.98, 23.281], [2.446, 6.091, 16.549], [3.941, 4.72, 21.702], [0.444, 0.724, 23.271], [0.286, 3.627, 18.064], [7.484, 3.332, 18.202], [2.377, 6.159, 19.567], [0.442, 4.722, 21.701], [5.692, 4.689, 23.656], [7.443, 4.722, 21.702], [9.151, 6.093, 19.928], [0.443, 2.199, 21.892], [9.196, 9.933, 23.636], [2.191, 7.13, 23.701], [9.238, 3.525, 20.043], [3.943, 7.444, 21.886], [0.442, 7.444, 21.884], [9.193, 8.559, 22.168], [7.786, 0.81, 17.6], [0.44, 8.647, 18.127], [2.195, 3.313, 22.188], [9.194, 1.873, 23.71], [7.442, 7.443, 21.885], [7.445, 2.198, 21.893], [2.217, 3.143, 16.285], [2.028, 3.564, 20.052], [0.367, 4.918, 19.624], [5.696, 1.873, 23.71], [2.194, 9.935, 23.636], [0.7, 1.068, 18.258], [9.143, 0.773, 19.735], [3.938, 9.969, 21.683], [10.49, 1.003, 14.052], [9.76, 5.111, 15.255], [0.495, 9.126, 12.985], [4.03, 8.01, 14.3], [4.668, 0.091, 13.786], [5.645, 2.135, 18.094], [9.172, 8.771, 19.988], [9.514, 2.46, 15.986], [6.2, 8.791, 15.672], [4.345, 9.578, 15.682], [6.846, 10.076, 12.786], [3.671, 8.572, 17.756], [8.296, 10.184, 15.642], [7.336, 6.148, 14.771], [1.019, 6.588, 13.229], [0.765, 5.038, 16.525], [10.158, 3.23, 14.3], [9.941, 9.983, 16.253], [8.978, 7.556, 16.021], [5.736, 8.977, 20.01], [2.227, 9.097, 19.966], [0.932, 0.611, 15.841]]}, "structure_after_r2SCAN": {"cell_angstrom": [10.5, 10.5, 29.0], "elements": "Si O O O O Si O Si O O O O O O O O Si O O O O Si Si O Si Si Si Si O O O O O O O O O Si O O O Si Si O O O Si O Si Si Si Si O O Si O O O O O O O Si Si O O Si Si O Si O O O O O O O Hf O O O O O O Hf Hf Hf Hf Hf Hf Hf O O Hf Hf Hf Hf Hf Hf Hf Hf Hf Hf O O O O O Hf O O O Hf O O Hf O O O O O O O O O O O O O Hf O O Hf O O O O O Hf O O O O O O O O O O U O O O U Li O U O Li Li U O O O O Li", "tags": "0000011001100101111111111000100010000001101111100111010010010100111111102211121211121211122221211111122122122111212211122212221222112222111221121111111111111111111111", "positions_angstrom": [[9.438, 1.567, 7.426], [3.667, 6.087, 7.585], [10.252, 8.343, 5.806], [7.912, 2.169, 7.579], [0.241, 3.894, 8.707], [9.776, 8.513, 12.539], [3.582, 9.224, 11.982], [0.986, 3.529, 7.334], [6.335, 0.138, 7.34], [6.934, 5.393, 11.5], [4.465, 1.241, 11.231], [3.45, 8.221, 9.109], [4.907, 9.695, 5.449], [1.754, 2.442, 10.193], [9.073, 8.654, 8.305], [0.574, 3.13, 12.336], [9.236, 6.631, 14.727], [6.908, 0.167, 11.039], [0.765, 5.087, 10.777], [2.38, 0.848, 12.804], [6.228, 3.279, 16.156], [6.275, 6.683, 10.797], [4.096, 7.866, 12.705], [9.857, 6.996, 13.218], [9.986, 4.866, 9.716], [6.342, 1.71, 7.696], [2.511, 9.424, 8.519], [1.383, 8.343, 6.009], [2.962, 6.664, 12.603], [2.467, 2.821, 7.456], [5.47, 8.047, 7.389], [5.261, 2.635, 6.88], [5.649, 6.109, 17.122], [9.355, 0.16, 6.645], [1.267, 4.969, 6.66], [10.402, 2.577, 6.57], [9.43, 6.233, 9.046], [3.481, 10.419, 5.86], [10.253, 1.352, 8.82], [1.825, 10.348, 9.621], [5.286, 6.376, 9.547], [2.72, 5.62, 6.339], [3.867, 0.289, 12.375], [8.841, 4.016, 10.452], [5.892, 1.928, 9.21], [4.439, 4.873, 13.958], [1.607, 3.691, 11.186], [7.583, 8.795, 6.06], [6.082, 9.27, 6.525], [6.054, 1.447, 10.752], [3.082, 5.095, 13.164], [8.928, 7.709, 9.602], [2.229, 6.995, 5.575], [0.122, 0.718, 11.329], [9.071, 9.065, 6.716], [2.196, 9.582, 5.29], [7.487, 0.974, 14.564], [1.453, 8.596, 7.615], [3.56, 4.339, 5.672], [7.423, 7.612, 10.142], [3.37, 10.364, 7.501], [9.783, 8.19, 10.925], [4.518, 7.212, 8.398], [3.714, 2.834, 6.359], [5.466, 7.441, 11.962], [8.58, 3.85, 13.048], [0.843, 0.355, 12.732], [7.711, 3.98, 11.64], [3.001, 4.17, 11.802], [0.851, 1.096, 9.946], [6.667, 2.786, 11.526], [3.457, 1.497, 5.429], [1.24, 10.292, 21.391], [4.744, 2.518, 21.599], [4.008, 1.416, 18.834], [5.582, 0.623, 17.023], [3.065, 10.316, 15.622], [8.243, 1.046, 22.979], [1.057, 6.416, 17.621], [8.239, 10.292, 21.392], [8.558, 6.226, 17.56], [6.486, 3.918, 19.756], [4.654, 3.948, 18.008], [6.491, 7.453, 23.41], [9.974, 2.519, 18.108], [4.742, 1.044, 22.978], [1.14, 10.289, 19.269], [2.844, 2.802, 18.009], [5.046, 5.443, 19.368], [2.991, 8.883, 21.875], [9.992, 3.636, 21.895], [9.99, 5.01, 23.364], [2.993, 2.196, 23.415], [7.134, 7.276, 16.641], [6.492, 8.883, 21.875], [2.831, 7.538, 17.624], [4.527, 4.732, 15.951], [8.221, 10.277, 19.191], [8.253, 5.214, 19.318], [4.789, 10.148, 19.153], [10.0, 7.691, 17.972], [8.241, 6.302, 22.989], [4.741, 6.303, 22.989], [1.668, 4.824, 13.939], [9.991, 7.452, 23.41], [6.49, 10.257, 23.342], [6.649, 1.263, 19.388], [2.989, 5.01, 23.364], [6.492, 3.635, 21.896], [8.231, 8.863, 17.704], [8.668, 9.366, 13.322], [6.673, 6.468, 19.534], [1.241, 6.302, 22.988], [3.177, 6.216, 16.201], [4.739, 5.043, 21.41], [1.242, 1.046, 22.978], [1.027, 3.864, 17.742], [8.248, 3.606, 17.97], [3.189, 6.404, 19.191], [1.24, 5.044, 21.408], [6.491, 5.011, 23.363], [8.242, 5.045, 21.409], [9.978, 6.408, 19.609], [1.242, 2.521, 21.599], [9.994, 10.255, 23.343], [2.99, 7.452, 23.408], [10.032, 3.832, 19.764], [4.742, 7.766, 21.593], [1.24, 7.766, 21.591], [9.992, 8.882, 21.875], [8.339, 1.074, 17.426], [1.278, 8.908, 17.803], [2.993, 3.635, 21.895], [9.992, 2.195, 23.417], [8.241, 7.766, 21.592], [8.243, 2.52, 21.6], [3.156, 3.29, 16.104], [2.744, 3.85, 19.766], [1.166, 5.204, 19.302], [6.494, 2.195, 23.417], [2.992, 10.258, 23.343], [1.386, 1.295, 17.909], [9.91, 1.045, 19.473], [4.737, 10.291, 21.39], [10.499, 1.118, 13.92], [9.924, 5.18, 15.096], [0.707, 9.239, 12.884], [4.385, 8.149, 14.282], [4.94, 0.28, 13.606], [6.403, 2.447, 17.848], [9.975, 9.07, 19.658], [9.902, 2.57, 15.881], [6.727, 9.084, 15.54], [4.856, 9.818, 15.517], [7.072, 10.251, 12.743], [4.49, 8.789, 17.52], [8.76, 10.523, 15.384], [7.631, 6.498, 14.866], [0.977, 6.328, 12.326], [1.467, 5.311, 16.05], [10.308, 3.38, 14.152], [10.331, 10.191, 16.18], [9.676, 7.77, 15.79], [6.506, 9.25, 19.747], [2.989, 9.338, 19.721], [1.502, 0.503, 16.189]]}, "run_times": ["melt and quench of 2 cells with the learned potential PET-MAD, 64 runs (166 atoms): 2,204 to 5,526 s each on 4 vCPUs (AMD EPYC, Intel Xeon).", "r²SCAN relaxation, 127 runs (166 atoms): 460 to 5,782 s each on 16 vCPUs (AMD EPYC, Intel Xeon).", "HSE06 single point, 4 runs (166 atoms): 668 to 1,312 s each on 16 vCPUs (AMD EPYC, Intel Xeon)."]}